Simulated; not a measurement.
{"formula": "BiMoO4F", "space_group": "C2/m", "property": "refractive index and optical absorption", "method": {"name": "r²SCAN by independent particles, moved to HSE06's gap, without excitons, local fields, phonons or spin–orbit coupling", "program": "dft", "known_error": "In our tests on 54 crystals with direct gaps over 1.2 eV, it missed the refractive index measured below the gap by 3% on average, while Abbe numbers were about a quarter too high, and absorption near the edge was often only half the measured."}, "notes": ["If p, d or f levels of Bi form a band edge, spin–orbit coupling mixes them, which can shrink the spread between polarisations.", "The onsets share the error of HSE06's gap. In our tests on 35 oxides of early transition metals to which it gave over 4 eV, HSE06's gap was always wider than the measured one, mostly an edge of absorption, by 1.0 eV on average.", "Coordinates of k are in the reciprocal axes of the conventional cell.", "The remaining notes are on the crystal's structure and ground state.", "With spin–orbit coupling a gap in r²SCAN is usually too narrow, so it needn't be nearer the real one than the gap without."], "caution": "Some of these results are doubtful; see the notes after them.", "structure": {"cell": {"a": 9.781, "b": 7.446, "c": 7.134, "beta": 107.71}, "sites": [["Bi", "4i", 0.2009, 0, 0.1305], ["Mo", "4i", 0.3493, 0, 0.7112], ["O", "4i", 0.2487, 0, 0.4589], ["O", "4i", 0.4684, 0, 0.2613], ["O", "8j", 0.1935, 0.3111, 0.1646], ["F", "4i", 0.011, 0, 0.8264]], "relaxed_in": "r²SCAN", "starting_structure": "a calculated one from the Alexandria database"}, "values": {"refractive_index_at_long_wavelengths": 1.97, "electronic_permittivity": 3.89, "refractive_index_at_589_nm": 2.03, "refractive_index_at_589_nm_by_polarisation": {"at 5° from a": 2.02, "nearly perpendicular to the ab plane": 2.03, "along b": 2.03}, "birefringence_at_long_wavelengths": 0.008, "birefringence_at_589_nm": 0.011, "abbe_number": 25, "onset_of_direct_absorption_at_1_per_μm_eV": 4.75, "onset_above_band_gap_eV": 0.15, "onset_of_direct_absorption_at_10_per_μm_eV": 4.94, "direct_absorption_at_589_nm_per_μm": 0, "efficiency_of_an_ideal_solar_cell_0.5_μm_thick_by_direct_absorption_percent": 0.0}, "ground_state": {"method": "r²SCAN", "program": "dft", "energy_above_hull_meV_per_atom": 14, "magnetic_order": "none"}, "notes_on_the_results": {"notes": ["Every transition is moved up by 0.87 eV, which makes the least direct gap 4.75 eV, as in HSE06. The band gap in HSE06 is 4.61 eV, and without phonons nothing is absorbed between the two.", "The transition across r²SCAN's least direct gap, at a point near k = (0.79, 0, 0.3), is allowed: its Kane energy 2|p|²/m is 1.25 eV, as a mean over polarisations.", "Some polarisation reaches 1 per μm at 4.75 eV, and at 4.94 eV all of them do, a spread of 0.18 eV. The first polarisation lies at 25° from c and the last along b, 90° apart.", "Up to 12 eV, the mean ε₂, smoothed, has peaks of 6.0 at 6.1 eV, 6.0 at 6.7 eV and 5.3 at 8.1 eV.", "Spin–orbit coupling, which is left out, narrows the least direct gap by 0.28 eV, and may move the onsets by as much.", "The remaining notes are on the crystal's structure and ground state.", "The crystal lies 14 meV per atom above another structure of this formula, one built by analogy with a form of YMoO₄F, in space group P2_1/c.", "Without spin–orbit coupling, a wide gap in r²SCAN of an oxide of Bi is typically within about 10% of the measured edge of absorption."]}, "run_times": {"this_property": ["HSE06 single point with band energies (14 atoms, 3×3×3 k-mesh, bands at 7 k-points): 18 s on 16 vCPUs (AMD EPYC).", "r²SCAN single point with independent-particle optics, 2 runs (14 atoms, 75 k-points): 22 s (1 k-point for the optics, 38 empty bands) and 3.5 min (60 empty bands) on 4 vCPUs (AMD EPYC).", "Together these used 20 vCPU-minutes."]}}